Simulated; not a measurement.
{"film": "amorphous In–Ga–Zn oxide (In:Ga:Zn = 5:1:6)", "defect": "one added H", "method": "Plane-wave PAW DFT in VASP 6.6.1, with the potentials In_d, Ga_d_GW, Zn, O and H, at 450 eV, in a periodic amorphous cell of about 72 metal atoms, made self-consistent at the one k-point (¼, ¼, ¼). Each run begins with a rough one in PBEsol, which in a charged cell gives a BRMIX warning, as it starts from neutral atoms. Every run is a single point at a structure that r²SCAN relaxed in our DFT code, in a cell that a learned potential had quenched. A defect's structure is a minimum from a search about one site. It needn't be the lowest there, nor its charge the stable one. The cell has one defect for about 100 O, and a uniform background cancels any charge. Its O are matched to the perfect film's by the least movement, which also names any vacant site, and a distance from the defect is from the nearest of that site and its H. r²SCAN and LAK are meta-GGAs, and HSE06 is a screened hybrid. A quadrupole coupling, as NMR sees it, is C_Q = eQV_zz/h, where V_zz is the largest principal value in size of the electric field gradient at the nucleus, with the atoms at rest and no spin. η is that tensor's asymmetry, from 0 to 1, and near 1 the sign of C_Q means little. Q is 2.85783 for ²H, −25.58 for ¹⁷O, 772 for ¹¹⁵In, 107 for ⁷¹Ga and 122 for ⁶⁷Zn, in mb (Pyykkö, Mol. Phys. 116, 1328, 2018), the last good to 8%. The cores are frozen, so their polarisation is left out. The atoms described are any H, any hydroxyl's O, the nearest metal to any H on metal and, where electrons are trapped, the nearby metal or pair of metals whose spheres gain most s electrons in r²SCAN. Beside an H, those must also match the metals that hold the electrons in our DFT code. If that leaves no O or no metal, the most changed one is added, which is that within 4 Å whose 1s level the defect moves most, up or down. In, Ga and Zn count as bonded to O within 2.65, 2.35 and 2.5 Å, and to H within 2.45, 2.2 and 2.25, and H to O within 1.3.", "film's_making": "The film is modelled by 7 cubic, periodic and stoichiometric cells of 162 atoms, with no surface and no hydrogen of their own. A learned potential cooled each from a melt, at 10 K/ps from 1,900 to 700 K, at no pressure. 1 more of this film's cells was dropped for beginning to crystallise. r²SCAN relaxed the cells to zero pressure, though a cube keeps a shear stress of about 1 GPa, and aged them: it put a vacancy (neutral, and +2) or a proton at each O, or a hydride beside each metal atom, relaxed, undid that and relaxed again, and kept any form that was over 0.04 eV lower with no O–O or metal–metal bond. A wider search can still find lower ones. A sputtered or ALD film isn't made so, and its structure may differ.", "known_errors": "Against PySCF's r²SCAN with all electrons in 11 small molecules, the gradients at In, Ga and Zn were on average 10 to 12% too small with the usual potentials, and 2 to 4% with semicore ones, which free the next s and p shells. With either they were about 4% too small at O, and 3% too large at H. In four cells of amorphous InGaZnO₄, semicore potentials raised In's by 10%, Ga's by 9% and Zn's by 4%. No value here is corrected for that. In five defects' cells with the usual potentials, a cutoff of 600 eV or four k-points moved an element's in r²SCAN by under 1% on average. No larger cell was tried, and no second code has repeated a film.", "lab_check": "Against seven measured couplings of Zn, Ga and O in crystalline oxides and hydroxides, r²SCAN's median miss was 20%, which misses our bar of 15%, LAK's 20% and HSE06's 18%. r²SCAN's were 20 to 26% too small at three Ga, 43% at the one Zn, and up to 17% too large at three O. With semicore potentials, which we tried afterwards, its median miss was 18%. We found none at In or H, or in a film.", "series": "Quadrupole couplings: added H atoms in amorphous In–Ga–Zn oxide (In:Ga:Zn = 5:1:6)", "cell": {"name": "cell 5, site 156", "atoms_with_no_defect": "In30 Ga6 Zn36 O90", "side_Å": 12.78, "film's_density_g/cm³": 6.14}, "charge": "−1", "hydrogen_is": "a hydroxyl", "atoms_within_4_Å_of_the_defect_or_described_below,_by_their_numbers_in_this_cell,_xyz_in_Å": "H 162: 0.00 0.00 0.00; O 99: -0.35 0.62 -0.73; O 94: 0.50 -0.74 1.22; Zn 59: -0.56 2.04 0.76; Zn 61: 2.27 -0.17 0.74; In 7: -0.67 -1.00 -2.22; Zn 51: -2.64 0.01 0.57; In 5: 0.16 -2.65 0.65; O 80: -2.17 -1.51 -0.72; O 83: 0.76 -2.30 -1.32; In 13: 1.41 1.61 -1.92; O 93: 2.79 0.07 -1.14; O 126: 1.01 2.94 -0.15; O 100: 0.00 1.73 2.60; In 3: -0.31 -0.39 3.13; O 95: -2.32 -0.42 2.45; O 89: 1.07 -0.09 -3.32; Zn 64: 2.33 -1.42 -2.44; O 156: 2.95 1.49 1.59; O 96: -2.60 2.10 1.61; O 144: -2.18 -0.03 -3.34; O 85: -0.01 2.72 -2.92; In 20: -1.41 3.43 -1.54", "about_this_form": ["A wider search in r²SCAN has since found a lower form at this site and charge.", "In r²SCAN this form's highest filled level lies over the conduction edge or within 0.3 eV of it, so in a larger cell the band may take its electrons.", "Its H is bonded as at charge +1, and metals nearby trap the two further electrons. Except in Ga-rich films with no In, such forms nearly always lie over their site's form at +1 in HSE06, even with the Fermi level at the conduction edge."], "nuclei": [{"nucleus": "²H of atom 162", "is": "a hydroxyl's H", "neighbours_(and_how_many_O_each_metal_has)": "nearest O at 1.016 and 1.51 Å; its O has Zn at 2.07 Å (4 O), In at 2.22 Å (6 O), In at 2.35 Å (6 O)", "C_Q_MHz": {"r²SCAN": 0.155, "LAK": 0.15, "HSE06": 0.155}, "η": {"r²SCAN": 0.08, "LAK": 0.08, "HSE06": 0.07}}, {"nucleus": "¹⁷O of atom 99", "is": "a hydroxyl's O", "neighbours_(and_how_many_O_each_metal_has)": "Zn at 2.07 Å (4 O), In at 2.22 Å (6 O), In at 2.35 Å (6 O); H at 1.016 Å", "from_the_defect_Å": 1.02, "in_the_perfect_film": "Zn at 2.00 Å (5 O), In at 2.11 Å (6 O), In at 2.15 Å (5 O), In at 2.28 Å (6 O)", "moved_from_there_Å": 0.55, "in_the_perfect_film_in_r²SCAN": {"C_Q_MHz": 1.77, "η": 0.9}, "C_Q_MHz": {"r²SCAN": 3.5, "LAK": 3.6, "HSE06": 3.53}, "η": {"r²SCAN": 0.67, "LAK": 0.84, "HSE06": 0.66}}, {"nucleus": "¹¹⁵In of atom 20", "is": "a metal with a share of the trapped electrons", "neighbours": "O at 2.09, 2.10 and 2.17 Å; nearest metal Zn at 2.82 Å", "from_the_defect_Å": 4.02, "in_the_perfect_film": "O at 2.07, 2.16, 2.16, 2.26, 2.28 and 2.32 Å; nearest metal Zn at 2.90 Å", "moved_from_there_Å": 0.56, "s_electrons_gained_in_r²SCAN": 0.21, "in_the_perfect_film_in_r²SCAN": {"C_Q_MHz": 187, "η": 0.41}, "C_Q_MHz": {"r²SCAN": -317, "LAK": -337, "HSE06": -348}, "η": {"r²SCAN": 0.55, "LAK": 0.5, "HSE06": 0.52}}], "other_atoms_within_4_Å": {"columns": "the atom (and its neighbours), its distance from the defect in Å, C_Q in MHz in the perfect film in r²SCAN, the same here in r²SCAN, LAK and HSE06, and η here in r²SCAN", "rows": ["O 94 (In2Zn, was In2Zn2) 1.51 4.23 2.81 2.53 3.04 0.75", "Zn 59 (4 O, was 5 O) 2.25 24.9 21.3 21.5 21.7 0.81", "Zn 61 (4 O) 2.40 -15.8 -9.3 -9.5 -9.5 0.09", "In 7 (6 O) 2.52 188 157 156 165 0.49", "Zn 51 (4 O) 2.70 21.6 35.9 36.7 36.2 0.65", "In 5 (4 O, was 5 O) 2.74 -173 184 182 194 0.83", "O 80 (InZn3, was In2Zn2) 2.75 1.78 1.91 1.86 1.98 0.39", "O 83 (In2Zn2) 2.76 3.94 4.36 4.08 4.60 0.45", "In 13 (6 O, was 5 O) 2.88 284 221 217 231 0.92", "O 93 (In2Zn2) 3.01 -1.38 -1.41 -1.38 -1.50 0.93", "O 126 (InZn3) 3.11 -2.05 -3.44 -3.21 -3.54 0.92", "O 100 (InZn3) 3.12 1.53 1.04 1.07 1.06 0.26", "In 3 (5 O) 3.17 184 -232 -230 -247 0.81", "O 95 (InGaZn, was InGaZn2) 3.40 1.88 5.13 4.92 5.30 0.40", "O 89 (In3Zn) 3.49 -3.32 -3.39 -3.17 -3.64 0.12", "Zn 64 (5 O) 3.65 23.8 25.2 25.9 25.2 0.38", "O 156 (Zn4) 3.66 2.05 1.93 1.83 2.00 0.46", "O 96 (InZn4, was In2Zn2) 3.71 4.57 3.31 3.09 3.37 0.50", "O 144 (InGaZn2) 3.99 -1.73 -1.86 -1.81 -1.91 0.61", "O 85 (In3) 3.99 5.19 5.38 4.85 5.72 0.30"]}, "run_times": ["r²SCAN ground state, with core levels and field gradients, in VASP, 2 runs (162 to 163 atoms): 504 to 584 s each on 16 vCPUs (AMD EPYC, Intel Xeon).", "LAK ground state, with core levels and field gradients, in VASP (163 atoms): 916 s on 16 vCPUs (AMD EPYC).", "HSE06 ground state, with core levels and field gradients, in VASP (163 atoms): 2,771 s on 16 vCPUs (Intel Xeon)."]}